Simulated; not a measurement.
{"formula": "C20H28AuS6", "space_group": "P-1", "property": "Bader charges", "method": {"name": "r²SCAN+rVV10, with Bader's analysis of the density", "program": "our DFT code", "known_error": "In our tests on over 100 crystals, our DFT code's and VASP's mean charges of an element differed by 0.01 e in the median, and by about 0.3 e at most, in perchlorates, where our DFT code's match a calculation with all the electrons."}, "notes": ["Sites are numbered by element in the order of the structure's list, and are given only where an element's atoms differ by 0.05 e or more.", "A Bader charge is not an oxidation state: in a salt it's usually smaller, and in an alloy it also counts how the atoms share the space.", "Our own script averages the atoms' charges, and gives any maximum of the density on a bond between two like atoms of a non-metal or metalloid to those atoms.", "Electrons between the atoms, as in an electride, count as an atom's unless the density has a maximum there.", "The values leave out spin–orbit coupling."], "structure": {"cell": {"a": 5.742, "b": 8.09, "c": 12.168, "alpha": 96.59, "beta": 98.63, "gamma": 98.14}, "sites": [["Au", "1a", 0, 0, 0], ["C", "2i", 0.0246, 0.4983, 0.283], ["C", "2i", 0.0704, 0.3539, 0.6574], ["C", "2i", 0.1809, 0.6251, 0.7848], ["C", "2i", 0.2084, 0.5639, 0.2133], ["C", "2i", 0.2803, 0.9566, 0.6184], ["C", "2i", 0.3121, 0.7735, 0.6266], ["C", "2i", 0.3413, 0.7389, 0.7467], ["C", "2i", 0.4674, 0.182, 0.1657], ["C", "2i", 0.4861, 0.2752, 0.433], ["C", "2i", 0.4934, 0.2321, 0.0617], ["H", "2i", 0.0773, 0.7403, 0.3892], ["H", "2i", 0.1128, 0.4322, 0.3468], ["H", "2i", 0.1325, 0.6421, 0.1542], ["H", "2i", 0.1274, 0.9866, 0.6557], ["H", "2i", 0.1733, 0.2929, 0.7192], ["H", "2i", 0.1862, 0.3956, 0.599], ["H", "2i", 0.1472, 0.6937, 0.5824], ["H", "2i", 0.2513, 0.978, 0.5307], ["H", "2i", 0.2723, 0.4613, 0.1663], ["H", "2i", 0.3161, 0.1941, 0.398], ["H", "2i", 0.3619, 0.6431, 0.2677], ["H", "2i", 0.4382, 0.0441, 0.6624], ["H", "2i", 0.4638, 0.4052, 0.4251], ["H", "2i", 0.4744, 0.7366, 0.4778], ["S", "2i", 0.2111, 0.0518, 0.1821], ["S", "2i", 0.2558, 0.6185, 0.9277], ["S", "2i", 0.3029, 0.1633, 0.9374]], "relaxed_in": "r²SCAN+rVV10", "starting_structure": "a measured one from the Crystallography Open Database"}, "values": {"mean_charges_e": {"Au": 0.42, "C": -0.06, "H": 0.01, "S": 0.09}, "charges_of_unlike_sites_e": {"C1": 0.09, "C2": -0.02, "C3": -0.21, "C4": -0.03, "C5": -0.02, "C6": 0.09, "C7": 0.04, "C8": -0.15, "C9": -0.02, "C10": -0.4, "S1": -0.05, "S2": 0.28, "S3": 0.06}, "mean_basin_volumes_Å3": {"Au": 21.4, "C": 9.2, "H": 6.8, "S": 25.3}}, "ground_state": {"method": "r²SCAN+rVV10", "program": "our DFT code", "energy_above_hull_meV_per_atom": 91, "magnetic_order": "none"}, "notes_on_the_results": {"notes": ["The remaining notes are on the crystal's structure and ground state.", "The ground state's Fermi level lies about 1.4 eV above a gap of about 0.9 eV, with 7 electrons between them for every 55 atoms, and about 0.2 eV below a gap of about 0.6 eV, with 1 hole between them for every 55 atoms."]}, "run_times": {"this_property": ["Our DFT code, r²SCAN+rVV10 single point with Bader charges (55 atoms, 168 k-points): 36 s on 16 vCPUs (AMD EPYC)."]}}